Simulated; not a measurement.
{"formula": "CsYbCoO3", "space_group": "Cmcm", "property": "effective masses", "method": {"name": "r²SCAN+U without spin–orbit coupling or phonons, as the bare bands' conductivity masses, averaged over each edge's carriers at 300 K", "program": "The DFT code and BoltzTraP2 26.3.1", "known_error": "We have no test on magnets or on bands as narrow as its electrons', whose masses depend strongly on the functional and the U, and whose real carriers often hop as small polarons."}, "notes": ["A carrier's mass is the harmonic mean over directions.", "The distance to the next band is the least at one k-point, among the states within 0.1 eV of the edge.", "The masses are averaged over magnetic domains.", "Spin–orbit coupling on its heavy atoms can change the masses markedly.", "The moments are held in their order, which a real crystal may have lost at 300 K. Another order, even of nearly the same energy, can halve or double a heavy mass.", "Values are capped at 50 mₑ. A heavier mass is only rough, and the interpolation's noise can make it far too light.", "These masses can depend strongly on the U, and with the same U two codes differed by a quarter in one of our tests. Real carriers in such a crystal may hop as small polarons, which are left out.", "The remaining notes are on the crystal's structure and ground state.", "r²SCAN binds trivalent Yb too weakly, by about 0.6 eV for each Yb atom beyond its usual error, and divalent YbCl₂ by 0.4, in our tests against measurement. It also puts Yb's filled 4f levels too high, which narrows the gap of a compound of divalent Yb or closes it.", "Beside the open 4f shell of trivalent Ce, Eu or Yb, the gap in r²SCAN+U usually opens at the 4f levels, and was 4 to 8 times too narrow in our tests on five oxides.", "r²SCAN+U can choose the wrong magnetic order, or give one to a crystal that really has none."], "caution": "Some of these results are doubtful; see the notes after them.", "structure": {"cell": {"a": 3.525, "b": 13.249, "c": 9.089}, "sites": [["Cs", "4c", 0, 0.2753, 0.25], ["Yb", "4a", 0, 0, 0], ["Co", "4c", 0, 0.5484, 0.25], ["O", "4c", 0, 0.9724, 0.25], ["O", "8f", 0, 0.3994, 0.5522]], "relaxed_in": "r²SCAN+U (U = 2.3 eV on Co)", "starting_structure": "a calculated one from the Open Quantum Materials Database"}, "values": {"electron_mass_mₑ": "over 50", "electron_masses_by_direction_mₑ": {"along a": 30, "along c": "over 50", "along b": "over 50"}, "electron_density_of_states_mass_mₑ": 23, "effective_density_of_conduction_states_at_300_K_per_cm3": 2.9e+21, "distance_to_the_next_conduction_band_of_its_spin_eV": 0.0, "hole_mass_mₑ": 2.6, "hole_masses_by_direction_mₑ": {"along a": 1.6, "along c": 1.9, "along b": "over 50"}, "hole_density_of_states_mass_mₑ": 4.3, "effective_density_of_valence_states_at_300_K_per_cm3": 2.3e+20, "distance_to_the_next_valence_band_of_its_spin_eV": 0.09}, "ground_state": {"method": "r²SCAN+U", "program": "dft", "energy_above_hull_meV_per_atom": 27, "magnetic_order": "antiferromagnetic"}, "notes_on_the_results": {"notes": ["Electrons: 30.5 mₑ along a, 54 along c and 120 along b, with a harmonic mean of 50. Their density-of-states mass, with all bands and valleys, is 23.5 mₑ. At the edge's own wavevector, the next band of its spin lies 0.02 eV higher. Among the states within 0.1 eV of the edge, that vertical distance falls to zero.", "Holes: 1.60 mₑ along a, 1.86 along c and 580 along b, with a harmonic mean of 2.57. Their density-of-states mass, with all bands and valleys, is 4.35 mₑ. At the edge's own wavevector, the next band of its spin lies 0.24 eV lower. Among the states within 0.1 eV of the edge, that vertical distance falls to about 0.09 eV.", "The gap of these bands, 0.50 eV, is well under HSE06's, 3.52, but HSE06 can overstate the gaps of such compounds, so either may be the nearer.", "The real crystal may be a metal, without these band edges.", "The magnetic cell is twice as large as the crystal's primitive cell. That folds the bands, so the next band can be the same one, brought from another wavevector.", "The remaining notes are on the crystal's structure and ground state.", "The ground state's band edges weren't searched for again with spin–orbit coupling, so its gap with that may be too wide."]}, "run_times": {"this_property": ["r²SCAN+U single point with band energies, 8 runs (24 atoms, 96 k-points, spin-polarised): from 66 s (bands at 44 k-points) to 6.9 min (bands at 167 k-points) on 16 vCPUs, summing to 28 min.", "BoltzTraP2, band interpolation and Boltzmann transport (24 atoms, 14 bands, 411 irreducible k-points): 6 s on 4 vCPUs (AMD EPYC).", "Together these used 7.6 vCPU-hours."]}}